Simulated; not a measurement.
{"formula": "Cs3Tl2MgBr9", "space_group": "P-3m1", "property": "Bader charges", "method": {"name": "r²SCAN+rVV10, with Bader's analysis of the density", "program": "our DFT code", "known_error": "In our tests on over 100 crystals, our DFT code's and VASP's mean charges of an element differed by 0.01 e in the median, and by about 0.3 e at most, in perchlorates, where our DFT code's match a calculation with all the electrons."}, "notes": ["Sites are numbered by element in the order of the structure's list, and are given only where an element's atoms differ by 0.05 e or more.", "A Bader charge is not an oxidation state: in a salt it's usually smaller, and in an alloy it also counts how the atoms share the space.", "Our own script averages the atoms' charges, and gives any maximum of the density on a bond between two like atoms of a non-metal or metalloid to those atoms.", "Electrons between the atoms, as in an electride, count as an atom's unless the density has a maximum there.", "The values leave out spin–orbit coupling."], "caution": "The crystal's structure or ground state is in some doubt; see the notes after the results.", "values": {"mean_charges_e": {"Cs": 0.87, "Tl": 0.91, "Mg": 1.71, "Br": -0.68}, "charges_of_unlike_sites_e": {"Br1": -0.56, "Br2": -0.74}, "mean_basin_volumes_Å3": {"Cs": 41.0, "Tl": 22.6, "Mg": 6.0, "Br": 39.4}}, "structure": {"cell": {"a": 7.931, "c": 9.722}, "sites": [["Cs", "1a", 0, 0, 0], ["Cs", "2d", "1/3", "2/3", 0.3399], ["Tl", "2d", "1/3", "2/3", 0.8288], ["Mg", "1b", 0, 0, 0.5], ["Br", "3e", 0.5, 0, 0], ["Br", "6i", 0.1589, 0.8411, 0.657]], "relaxed_in": "r²SCAN+rVV10", "starting_structure": "a calculated one from the Alexandria database"}, "ground_state": {"method": "r²SCAN+rVV10", "program": "our DFT code", "energy_above_hull_meV_per_atom": 45, "magnetic_order": "none"}, "notes_on_the_results": {"notes": ["The remaining notes are on the crystal's structure and ground state.", "The ground state's bands, in r²SCAN+rVV10, touch or overlap only slightly, and that functional can close a real gap."]}, "run_times": {"this_property": ["Our DFT code, r²SCAN+rVV10 single point with Bader charges (15 atoms, 100 k-points): 63 s on 4 vCPUs (Intel Xeon)."]}}